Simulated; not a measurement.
{"formula": "Rh", "space_group": "Fm-3m", "property": "sound speeds, the Debye temperature, and rough estimates of the thermal conductivity", "method": {"name": "Christoffel's equation for sound, starting from the crystal as relaxed in r²SCAN+D4", "program": "dft", "run_in": "r²SCAN+D4", "by_quantity": ["Debye temperature, longitudinal speed of sound, transverse speed of sound: r²SCAN+D4, from the elastic constants"], "in_general": "The elastic constants, from strained cells in the ground state's own method, give the speeds and the Debye temperature. Cahill's model gives the conductivity of a glass, and Slack's formula a rough one for the crystal, with no scattering calculated and the anharmonicity guessed from Poisson's ratio. In our test on 51 measured crystals, with r²SCAN's elastic constants, Slack's was typically off by a factor of 2.6, either way. The ground state's own program gives the stresses. Our own scripts fit the elastic constants to them, and apply the published formulas."}, "structure": {"cell": {"a": 3.788}, "sites": [["Rh", "4a", 0, 0, 0]], "relaxed_in": "r²SCAN+D4", "starting_structure": "a measured one from the Crystallography Open Database"}, "values": {"longitudinal_sound_speed_of_a_polycrystal_in_km/s": 6.41, "shear_sound_speed_of_a_polycrystal_in_km/s": 3.65, "Debye_mean_of_the_sound_speeds_in_km/s": 4.04, "highest_sound_speed_in_any_direction_in_km/s": 6.7, "lowest_sound_speed_in_any_direction_in_km/s": 3.16, "acoustic_impedance_of_a_polycrystal_in_MRayl": 80.6, "Debye_temperature_from_the_elastic_constants_in_K": 504, "least_lattice_thermal_conductivity_at_300_K_by_Cahill's_model_in_W/(m_K)": 1.13, "lattice_thermal_conductivity_at_300_K_by_Slack's_formula_in_W/(m_K)": null}, "notes_on_the_results": {"notes": ["Sound, from the elastic constants by the DFT code's r²SCAN+D4: in a polycrystal 6.41 km/s lengthwise and 3.65 in shear, from a bulk modulus of 294 GPa, a shear modulus of 168 GPa and a density of 12.57 g/cm³. Its acoustic impedance is 80.6 MRayl.", "The three waves' speeds in km/s are 6.06, 4.02 and 4.02 along a. Over all directions they range from 3.16 to 6.70.", "Debye temperature: 504 K, from a mean speed of 4.04 km/s, which is over the single crystal's directions and weights the slowest waves most.", "Cahill's model gives 1.13 W/(m K) at 300 K for the conductivity that its lattice would have as a glass, which is roughly the least that it could have.", "In r²SCAN+D4 it is a metal, whose electrons carry and scatter heat, so Slack's estimate is left out.", "A scan of these strained cells with the program dftd4 found no sharp step in D4."]}, "run_times": {"this_calculation": ["r²SCAN+D4 relaxation in a fixed cell for the elastic constants, 2 runs (1 atom, 30×30×30 k-mesh, 1 step): 6 to 7 s each on 16 vCPUs (AMD EPYC).", "r²SCAN+D4 relaxation in a fixed cell for the elastic constants (1 atom, 30×30×30 k-mesh, 1 step): 10 s on 4 vCPUs (Intel Xeon).", "dftd4, D4 dispersion coefficients under strain (1 atom): 1 s on 4 vCPUs (Intel Xeon).", "Together these used 4.2 vCPU-minutes."]}}